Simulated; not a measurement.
{"formula": "KCu(CO3)F", "space_group": "Pmc2_1", "property": "magnetic ground state among collinear orders", "method": {"name": "r²SCAN", "program": "dft", "known_error": "On insulators without a U in our tests, it told rightly whether a magnet has a net moment or is an antiferromagnet in 124 of 135, missed measured ordered moments by 0.4 μB on average, and gave an order to 9 of 22 that really have none. Its competing phases and elements may have used one too. Put on one zero, their energies agreed within 0.13 meV per atom in nine of ten, but about one magnetic run in fifty ended in another state."}, "notes": ["The moments are spins alone, and a site's is that within a sphere whose radius is about 0.4 of its atom's shortest bond.", "A label such as O1 counts that element's sites, in the structure's order."], "caution": "Some of these results are doubtful; see the notes after them.", "structure": {"cell": {"a": 3.967, "b": 5.055, "c": 8.967}, "sites": [["K", "2a", 0, 0.2074, 0], ["Cu", "2b", 0.5, 0.2924, 0.3453], ["C", "2b", 0.5, 0.2836, 0.6636], ["O", "2b", 0.5, 0.1477, 0.5417], ["O", "2b", 0.5, 0.1679, 0.7884], ["O", "2b", 0.5, 0.4599, 0.1539], ["F", "2a", 0, 0.3115, 0.3503]], "relaxed_in": "r²SCAN", "starting_structure": "a measured one from the Crystallography Open Database"}, "values": {"magnetic_order": "antiferromagnetic", "kind_of_order_is_decided_in_this_method": true, "net_moment_μB_per_formula_unit": 0.0, "site_moments_μB": {"Cu": [0.65, -0.65], "O1": [0.04, -0.04], "O3": [0.05, -0.05]}, "list_of_orders": [{"order": "the ground state's order (spins opposed in all of the Cu–Cu pairs at 4.01 Å, all at 4.97 Å and none at 4.99 Å)", "energy_meV_per_magnetic_atom": -60}, {"order": "spins opposed in all of the Cu–Cu pairs at 4.01 Å, all at 4.97 Å and all at 4.99 Å", "energy_meV_per_magnetic_atom": -59}, {"order": "spins opposed in all of the Cu–Cu pairs at 4.01 Å, half at 4.97 Å and none at 4.99 Å", "energy_meV_per_magnetic_atom": -58}, {"order": "spins opposed in all of the Cu–Cu pairs at 4.01 Å, half at 4.97 Å and all at 4.99 Å", "energy_meV_per_magnetic_atom": -58}, {"order": "parallel spins", "energy_meV_per_magnetic_atom": 0}]}, "ground_state": {"method": "r²SCAN", "program": "dft", "energy_above_hull_meV_per_atom": 0}, "notes_on_the_results": {"notes": ["By their coarse meshes of k-points, the list's energies can be several meV off.", "Spins are opposed in all of the Cu–Cu pairs at 3.97 Å and in all at 4.95 Å. The spins form alternating (102) layers, 3.0 Å apart. The pairs that F bridges at over 140° are Cu–F–Cu at 3.97 Å (174°), all opposed.", "This is the lowest state found from 13 collinear starts. The list's distances and energies, per Cu, are from rougher runs with fewer k-points, on the structure relaxed from parallel spins. With the two compared states relaxed and with the full k-points, this state lies 64 meV per Cu below parallel spins. The list leaves out further states, from −57 up.", "Without a U, the gap in r²SCAN of a compound with moments on an open d shell can be several times too narrow."]}}